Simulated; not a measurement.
{"formula": "Cs2KPuBr6", "space_group": "Fm-3m", "property": "magnetic ground state among collinear orders", "method": {"name": "r²SCAN+U (U = 1 eV on Pu)", "program": "dft", "known_error": "Our tests don't give its error for the magnetic order of a compound of Np or Pu, and it can choose the wrong order, or give one to a crystal that really has none."}, "notes": ["The moments are spins alone, and a site's is that within a sphere whose radius is about 0.4 of its atom's shortest bond.", "The values with spin–orbit coupling rest on a further run, with no atom moved and the spins started along c. All the others leave it out. A small change in an actinide's spin doesn't show that the coupling matters little.", "The moments on plutonium are the spins alone, without the orbital moment, which opposes the spin and is usually as large or larger. The real moments on plutonium, and their order, may be quite different, or they may vanish. With five 5f electrons plutonium's real moment is about 1 μB at most, and with six it is zero, so a larger spin here doesn't mean a larger real moment.", "With spin–orbit coupling a gap in r²SCAN+U is usually too narrow, so it needn't be nearer the real one than the gap without."], "caution": "Some of these results are doubtful; see the notes after them.", "structure": {"cell": {"a": 11.935}, "sites": [["Cs", "8c", 0.25, 0.25, 0.25], ["K", "4a", 0, 0, 0], ["Pu", "4b", 0.5, 0.5, 0.5], ["Br", "24e", 0.2604, 0, 0]], "relaxed_in": "r²SCAN+U (U = 1 eV on Pu)", "starting_structure": "a guess, made by putting other elements into another crystal's structure, and relaxing or resizing it with learned potentials"}, "values": {"magnetic_order": "ferromagnetic", "kind_of_order_is_decided_in_this_method": false, "net_moment_μB_per_formula_unit": 5.0, "magnetisation_T": 0.14, "site_moments_μB": {"Pu": 4.79}, "with_spin_orbit": {"sizes_of_spin_moments_μB": {"Pu": 4.62}, "net_spin_moment_μB_per_formula_unit": 4.85}, "without_it_on_the_same_k_points": {"sizes_of_spin_moments_μB": {"Pu": 4.79}, "net_spin_moment_μB_per_formula_unit": 5.0}, "list_of_orders": [{"order": "parallel spins", "energy_meV_per_magnetic_atom": 0}, {"order": "spins opposed in half of the Pu–Pu pairs at 8.43 Å and half at 8.44 Å", "energy_meV_per_magnetic_atom": 0.0}, {"order": "spins opposed in none of the Pu–Pu pairs at 8.43 Å and all at 8.44 Å", "energy_meV_per_magnetic_atom": 0.0}, {"order": "spins opposed in all of the Pu–Pu pairs at 8.43 Å and half at 8.44 Å", "energy_meV_per_magnetic_atom": 0.1}]}, "ground_state": {"method": "r²SCAN+U", "program": "dft", "energy_above_hull_meV_per_atom": 24}, "notes_on_the_results": {"notes": ["By their coarse meshes of k-points, the list's energies can be several meV off.", "The magnetic order is undecided, since the lowest states are too close to rank with confidence. One of them has opposed spins and no net moment, and the values are for another. The spins lie 8.4 Å or more apart and hardly couple, so they would be paramagnetic at all but the lowest temperatures.", "This is the lowest state found from four collinear starts. The list's distances and energies, per Pu, are from rougher runs with fewer k-points, on the structure relaxed from parallel spins. With the full k-points, and relaxed only where that promised a gain, the best other state lies within 0.1 meV per Pu of it.", "An order of the f orbitals strains the crystal by up to 0.2%, which is averaged out in the structure that is given.", "The electrons with a U may settle in several states, and this is the lowest that a search found in this cell. The orbitals with a U have less symmetry than the starting structure, and the atoms were free to follow. A run that starts from free atoms' orbitals, with high parallel spins, ends instead in a metal. That lies 86 meV per atom above the lowest state that a search of the orbitals finds, with both on a starting guess that a learned potential had relaxed and DFT hadn't."]}}